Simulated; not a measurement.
{"formula": "CdS", "space_group": "P6_3mc", "property": "the elastic constants, and the bulk, shear and Young's moduli", "method": {"name": "small strains, starting from the crystal as relaxed in revPBE+D3", "program": "our DFT code", "run_in": "revPBE+D3", "as_run": ["Our DFT code strained the relaxed crystal, in revPBE+D3."], "in_general": "The cell is strained slightly along each independent direction, its atoms are relaxed, and the elastic constants are read from the stresses, in the ground state's own method and magnetic order. The moduli are Hill's means for a dense polycrystal at 0 K. They say how a perfect crystal gives at first, and nothing of when it yields or breaks. Our DFT code, VASP or ABINIT gives the forces and stresses, and our own scripts fit the constants to them. Outside our DFT code they also relax the atoms, and they correct VASP's stress for its cutoff."}, "notes": ["Our DFT code strained the relaxed crystal, in revPBE+D3."], "values": {"bulk_modulus_in_GPa": 59, "shear_modulus_in_GPa": 14, "Young's_modulus_in_GPa": 38}, "structure": {"cell": {"a": 4.131, "c": 6.729}, "sites": [["Cd", "2b", "1/3", "2/3", 0], ["S", "2b", "1/3", "2/3", 0.3761]], "relaxed_in": "revPBE+D3", "starting_structure": "a measured one from the Crystallography Open Database"}, "notes_on_the_results": {"notes": ["Elastic constants in GPa (atoms relaxed under strains of about 1%, x along a and y in the plane of a and b): C₁₁ = 77.8, C₁₂ = 52.1, C₁₃ = 45.0, C₃₃ = 89.1, C₄₄ = 11.9.", "A polycrystal, by Hill's mean: bulk modulus 58.8 GPa, shear modulus 13.8 GPa, Young's modulus 38.4 GPa, Poisson's ratio 0.39."]}, "run_times": {"this_calculation": ["Our DFT code, revPBE+D3 relaxation in a fixed cell for the elastic constants, 5 runs (4 atoms, 245 k-points): from 3 s (1 step) to 20 s (3 steps) on 4 vCPUs (Intel Xeon), summing to 55 s."]}}